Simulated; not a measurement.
{"material": "Ag₃Sb on 6H-SiC(0001)", "family": "contacts to silicon carbide", "design": {"semiconductor": "6H-SiC", "face": "(0001)", "contact": "Ag3Sb"}, "name": "Ag₃Sb on 6H-SiC(0001)", "semiconductor": "6H-SiC", "semiconductor_face": "(0001)", "contact": "Ag3Sb", "contact_structure": "relaxed from COD 1510041", "contact_space_group": "Pmmn", "spin": "none, so any magnetic order is left out", "terminating_element": null, "segregated_element": null, "method": "Periodic cells of alternating semiconductor and contact, each with two interfaces and its own orientation of the contact, which takes the strain. The learned potential PET-MAD chose each cell's endings and arrangement. Our DFT code then relaxed all but the semiconductor's middle in r²SCAN (PAW, 480 eV). A barrier joins r²SCAN's Fermi level to the bulk's HSE06 band edges through the electrostatic potential in that middle, with spin–orbit coupling in the valence edge. It is the named face's, and the interface energy is the mean of that face's and the opposite one's. The interface energy is against the bulk semiconductor and the strained contact, whose strain energy is the learned potential's, at the chemical potentials given, which are in the middle of any range that is left free, and against the pure element for any added atoms. That with no reservoir has each cell at the potentials that favour it least, of those that the two crystals allow. A relaxation has settled once its forces are under 0.12 eV/Å and the next step promises under 0.03 eV, or once they are under 0.35 eV/Å and two steps have gained under 0.03 eV.", "check_against_measurements": {"summary": "This method failed its comparison with measurements on such contacts. Against 8 published barriers of cleanly laid or reacted contacts on bare 6H-SiC, it was 0.39 eV off (root mean square), and 0.18 eV too high on average. Seven more, on oxygen-covered 3C-SiC, were 0.71 eV too low. Over all 15, the difference between two contacts was 0.51 eV off, which is worse than the 0.41 eV of predicting none, and had the right sign in only 12 of 23 pairs that differ by 0.2 eV or more. Most compounds, and interface energies, are unchecked. The calculated gaps are 0.11 to 0.14 eV under the measured ones in Hara's thesis (Kyoto University). So these values are this method's, and aren't known to be a real contact's.", "properties": {}}, "notes": ["on this polar face the barrier is rough, as the potential's slope in the semiconductor's middle is followed in a straight line to the face", "every interface is clean and at 0 K; the search lets the outer 3 to 4 Å of each crystal mix, which for a reactive metal can take up most or all of the contact, as that may be only 11 Å thick", "the search is short and can miss the lowest arrangement, and the barriers have no image lowering or band bending", "the k-mesh is shifted to leave out the zone's centre, so states at a band's very edge aren't sampled; a negative barrier means that the Fermi level lies in the band, and its size is rough", "VASP supplied the band edges' small steps from the k-mesh to the true extrema, and the spin–orbit shift", "the search could add or remove outer atoms, so the element that meets the contact needn't be the one that usually ends this face"], "electron_barrier_eV": 1.22, "hole_barrier_eV": 1.69, "hse06_band_gap_eV": 2.91, "interface_energy_J_per_m2": 1.79, "interface_energy_with_no_reservoir_J_per_m2": 1.79, "values_are": "means over the cells", "cells_without_a_result": 0, "barrier_standard_error_eV": 0.19, "barrier_standard_error_is": "from the 0.27 eV by which such a contact's cells usually scatter", "chemical_potentials_against_the_elements_eV": {"Si": -0.36, "C": -0.36, "Ag": 0.04, "Sb": 0.04}, "cells": [{"contact_face": "(100)", "contact_strains_percent": [2.6, 0.3], "area_angstrom2": 32.8, "formula": "C36Ag21Sb7Si36", "electron_barrier_eV": 1.28, "hole_barrier_eV": 1.62, "interface_energy_J_per_m2": 1.8, "rough_electron_barrier_at_the_opposite_face_eV": 2.56, "k_mesh": [6, 4, 1], "largest_force_eV_per_angstrom": 0.103, "relaxation_settled": true, "thickest_mixed_layer_angstrom": 0.0, "contact_atoms": 28, "contact_atoms_over_3.6_angstrom_from_the_semiconductors": 20, "structure_from_the_learned_potential": {"lattice_angstrom": [[0.0, 5.329, 0.0], [-6.153, 0.0, 0.0], [-1.532, 0.879, 39.746]], "species": ["Ag", "Sb", "Ag", "Ag", "Ag", "Ag", "Ag", "Sb", "C", "C", "C", "C", "Si", "Si", "Si", "Si", "C", "C", "C", "C", "Si", "Si", "Si", "Si", "C", "C", "C", "C", "Si", "Si", "Si", "Si", "C", "C", "C", "C", "Si", "Si", "Si", "Si", "C", "C", "C", "C", "Si", "Si", "Si", "Si", "C", "C", "C", "C", "Si", "Si", "Si", "Si", "C", "C", "C", "C", "Si", "Si", "Si", "Si", "C", "C", "C", "C", "Si", "Si", "Si", "Si", "C", "C", "C", "C", "Si", "Si", "Si", "Si", "Sb", "Ag", "Ag", "Ag", "Ag", "Ag", "Ag", "Sb", "Ag", "Sb", "Ag", "Ag", "Ag", "Ag", "Ag", "Sb", "Ag", "Sb", "Ag", "Ag"], "cartesian_positions_angstrom": [[-0.009, 0.153, -14.92], [-3.087, 0.043, -14.894], [-1.585, 2.645, -14.894], [-4.581, 2.645, -14.895], [-4.626, 0.918, -12.559], [-1.534, 0.921, -12.559], [-3.074, 3.575, -12.558], [-6.162, 3.574, -12.517], [-4.619, 0.888, -10.346], [-3.078, 3.549, -10.348], [-1.539, 0.888, -10.346], [-6.156, 3.549, -10.34], [-3.079, 1.776, -9.822], [-1.569, 4.454, -9.798], [-4.588, 4.454, -9.799], [-0.002, 1.741, -9.794], [-4.62, 4.438, -7.867], [-1.536, 4.439, -7.867], [-0.002, 1.78, -7.864], [-3.078, 1.775, -7.866], [-3.079, 0.002, -7.258], [-1.544, 2.662, -7.256], [-4.614, 2.662, -7.257], [-6.155, 0.001, -7.255], [-3.079, 5.328, -5.344], [-4.617, 2.664, -5.342], [-0.001, -0.0, -5.341], [-1.54, 2.665, -5.341], [-4.615, 4.44, -4.733], [-0.001, 1.776, -4.733], [-1.54, 4.441, -4.733], [-3.078, 1.776, -4.734], [-4.615, 4.441, -2.831], [0.0, 1.776, -2.831], [-1.538, 4.441, -2.831], [-3.077, 1.776, -2.831], [0.0, 3.553, -2.204], [-1.538, 0.888, -2.204], [-3.077, 3.553, -2.204], [-4.615, 0.888, -2.204], [0.0, 3.553, -0.317], [-1.538, 0.888, -0.317], [-3.077, 3.553, -0.317], [-4.615, 0.888, -0.317], [-3.077, 5.329, 0.314], [-4.615, 2.664, 0.314], [0.0, 0.0, 0.314], [-1.538, 2.664, 0.314], [-3.077, 5.329, 2.206], [-4.615, 2.664, 2.206], [0.0, 0.0, 2.206], [-1.538, 2.664, 2.206], [0.0, 3.553, 2.831], [-1.538, 0.888, 2.831], [-3.077, 3.553, 2.831], [-4.615, 0.888, 2.831], [0.0, 3.553, 4.723], [-1.538, 0.888, 4.723], [-3.076, 3.554, 4.723], [-4.614, 0.888, 4.722], [-4.615, 4.441, 5.348], [0.0, 1.776, 5.347], [-1.538, 4.441, 5.348], [-3.077, 1.777, 5.347], [-4.615, 4.443, 7.238], [-3.077, 1.779, 7.238], [-6.153, 1.778, 7.238], [-1.539, 4.443, 7.244], [-1.538, 2.661, 7.866], [-3.081, 5.334, 7.865], [-6.149, 5.333, 7.866], [-4.615, 2.667, 7.871], [-4.616, 2.67, 9.76], [-3.082, 5.335, 9.77], [-6.151, 5.336, 9.77], [-1.54, 2.658, 9.771], [-1.539, 4.441, 10.334], [-4.616, 4.439, 10.429], [-6.145, 1.785, 10.435], [-3.086, 1.784, 10.435], [-1.545, 4.466, 12.956], [-6.135, 1.812, 12.941], [-3.11, 1.813, 12.941], [-4.619, 4.477, 12.942], [0.015, 3.536, 15.304], [-3.098, 3.535, 15.307], [-1.544, 0.996, 15.326], [-4.62, 0.969, 15.348], [-0.012, 1.873, 17.709], [-1.544, 4.434, 17.689], [-3.075, 1.875, 17.711], [-4.619, 4.442, 17.711], [-6.16, 3.558, 20.082], [-3.074, 3.556, 20.085], [-1.543, 0.969, 20.083], [-4.62, 0.968, 20.084], [0.003, 1.862, 22.439], [-1.543, 4.427, 22.525], [-3.09, 1.863, 22.443], [-4.619, 4.439, 22.439]]}, "structure_relaxed_in_r2scan": {"lattice_angstrom": [[0.0, 5.329, 0.0], [-6.153, 0.0, 0.0], [-1.537, 0.856, 39.753]], "species": ["Ag", "Sb", "Ag", "Ag", "Ag", "Ag", "Ag", "Sb", "C", "C", "C", "C", "Si", "Si", "Si", "Si", "C", "C", "C", "C", "Si", "Si", "Si", "Si", "C", "C", "C", "C", "Si", "Si", "Si", "Si", "C", "C", "C", "C", "Si", "Si", "Si", "Si", "C", "C", "C", "C", "Si", "Si", "Si", "Si", "C", "C", "C", "C", "Si", "Si", "Si", "Si", "C", "C", "C", "C", "Si", "Si", "Si", "Si", "C", "C", "C", "C", "Si", "Si", "Si", "Si", "C", "C", "C", "C", "Si", "Si", "Si", "Si", "Sb", "Ag", "Ag", "Ag", "Ag", "Ag", "Ag", "Sb", "Ag", "Sb", "Ag", "Ag", "Ag", "Ag", "Ag", "Sb", "Ag", "Sb", "Ag", "Ag"], "cartesian_positions_angstrom": [[-0.004, 0.168, -14.918], [-3.081, 0.03, -14.861], [-1.555, 2.664, -14.902], [-4.606, 2.664, -14.9], [-4.597, 0.937, -12.544], [-1.562, 0.938, -12.545], [-3.079, 3.637, -12.532], [-6.158, 3.559, -12.503], [-4.615, 0.882, -10.339], [-3.078, 3.544, -10.325], [-1.54, 0.881, -10.339], [-6.155, 3.546, -10.335], [-3.078, 1.767, -9.794], [-1.56, 4.448, -9.776], [-4.595, 4.449, -9.776], [-0.001, 1.746, -9.782], [-4.62, 4.436, -7.871], [-1.536, 4.434, -7.87], [-0.0, 1.774, -7.872], [-3.078, 1.775, -7.873], [-3.077, -0.001, -7.247], [-1.543, 2.66, -7.247], [-4.613, 2.661, -7.247], [-6.155, -0.002, -7.245], [-3.077, 5.33, -5.348], [-4.616, 2.666, -5.346], [-0.001, 0.002, -5.346], [-1.538, 2.665, -5.346], [-4.616, 4.441, -4.724], [-0.0, 1.777, -4.723], [-1.539, 4.44, -4.724], [-3.077, 1.777, -4.724], [-4.615, 4.441, -2.831], [0.0, 1.776, -2.831], [-1.538, 4.441, -2.831], [-3.077, 1.776, -2.831], [0.0, 3.553, -2.204], [-1.538, 0.888, -2.204], [-3.077, 3.553, -2.204], [-4.615, 0.888, -2.204], [0.0, 3.553, -0.317], [-1.538, 0.888, -0.317], [-3.077, 3.553, -0.317], [-4.615, 0.888, -0.317], [-3.077, 5.329, 0.314], [-4.615, 2.664, 0.314], [0.0, 0.0, 0.314], [-1.538, 2.664, 0.314], [-3.077, 5.329, 2.206], [-4.615, 2.664, 2.206], [0.0, 0.0, 2.206], [-1.538, 2.664, 2.206], [0.0, 3.553, 2.831], [-1.538, 0.888, 2.831], [-3.077, 3.553, 2.831], [-4.615, 0.888, 2.831], [-0.0, 3.549, 4.727], [-1.538, 0.884, 4.728], [-3.077, 3.549, 4.727], [-4.615, 0.886, 4.727], [-4.615, 4.44, 5.345], [-0.001, 1.774, 5.346], [-1.539, 4.436, 5.346], [-3.076, 1.774, 5.346], [-4.615, 4.439, 7.242], [-3.076, 1.772, 7.246], [-6.154, 1.772, 7.246], [-1.539, 4.432, 7.247], [-1.539, 2.654, 7.876], [-3.079, 5.326, 7.867], [-6.152, 5.326, 7.867], [-4.615, 2.664, 7.865], [-4.616, 2.666, 9.76], [-3.079, 5.329, 9.78], [-6.152, 5.329, 9.781], [-1.539, 2.653, 9.799], [-1.539, 4.439, 10.327], [-4.616, 4.429, 10.415], [-6.135, 1.778, 10.432], [-3.096, 1.778, 10.431], [-1.543, 4.532, 12.97], [-6.097, 1.826, 12.921], [-3.14, 1.828, 12.92], [-4.619, 4.498, 12.911], [-0.012, 3.558, 15.303], [-3.073, 3.558, 15.305], [-1.542, 1.027, 15.339], [-4.619, 0.952, 15.316], [0.021, 1.893, 17.7], [-1.542, 4.51, 17.716], [-3.105, 1.893, 17.701], [-4.62, 4.451, 17.693], [-6.175, 3.548, 20.086], [-3.062, 3.549, 20.087], [-1.542, 0.994, 20.083], [-4.619, 0.923, 20.091], [0.025, 1.871, 22.454], [-1.541, 4.499, 22.521], [-3.109, 1.87, 22.454], [-4.619, 4.436, 22.453]]}}, {"contact_face": "(010)", "contact_strains_percent": [0.3, -5.5], "area_angstrom2": 49.2, "formula": "C54Ag27Sb11Si54", "electron_barrier_eV": 1.15, "hole_barrier_eV": 1.75, "interface_energy_J_per_m2": 1.78, "rough_electron_barrier_at_the_opposite_face_eV": 2.24, "k_mesh": [6, 4, 1], "largest_force_eV_per_angstrom": 0.089, "relaxation_settled": true, "thickest_mixed_layer_angstrom": 0.0, "contact_atoms": 38, "contact_atoms_over_3.6_angstrom_from_the_semiconductors": 26, "structure_from_the_learned_potential": {"lattice_angstrom": [[0.0, 5.329, 0.0], [-9.23, 0.0, 0.0], [-2.431, -2.214, 39.221]], "species": ["Ag", "Ag", "Ag", "Sb", "Sb", "Ag", "Ag", "Ag", "Sb", "Sb", "Ag", "Ag", "Sb", "C", "C", "C", "C", "C", "C", "Si", "Si", "Si", "Si", "Si", "Si", "C", "C", "C", "C", "C", "C", "Si", "Si", "Si", "Si", "Si", "Si", "C", "C", "C", "C", "C", "C", "Si", "Si", "Si", "Si", "Si", "Si", "C", "C", "C", "C", "C", "C", "Si", "Si", "Si", "Si", "Si", "Si", "C", "C", "C", "C", "C", "C", "Si", "Si", "Si", "Si", "Si", "Si", "C", "C", "C", "C", "C", "C", "Si", "Si", "Si", "Si", "Si", "Si", "C", "C", "C", "C", "C", "C", "Si", "Si", "Si", "Si", "Si", "Si", "C", "C", "C", "C", "C", "C", "Si", "Si", "Si", "Si", "Si", "Si", "C", "C", "C", "C", "C", "C", "Si", "Si", "Si", "Si", "Si", "Si", "Ag", "Ag", "Ag", "Sb", "Sb", "Ag", "Ag", "Sb", "Ag", "Sb", "Ag", "Ag", "Ag", "Ag", "Ag", "Ag", "Ag", "Ag", "Ag", "Sb", "Sb", "Ag", "Ag", "Ag", "Ag"], "cartesian_positions_angstrom": [[-1.645, 4.55, -16.534], [-6.289, 4.626, -16.275], [-3.984, 2.941, -16.398], [-8.64, 2.756, -16.183], [-3.762, 0.382, -15.182], [-8.793, 5.505, -14.906], [-6.258, 1.856, -14.855], [-1.473, 0.781, -12.62], [-0.004, 3.474, -12.569], [-6.162, 3.736, -12.564], [-4.562, 0.866, -12.573], [-7.641, 0.942, -12.534], [-3.081, 3.41, -12.533], [-0.004, 3.556, -10.365], [-1.541, 0.886, -10.351], [-6.157, 3.556, -10.366], [-3.079, 3.542, -10.355], [-4.614, 0.89, -10.35], [-7.693, 0.894, -10.323], [-0.006, 1.752, -9.793], [-6.153, 1.756, -9.8], [-1.54, 4.465, -9.787], [-3.076, 1.744, -9.787], [-7.698, 4.468, -9.779], [-4.615, 4.466, -9.781], [-1.54, 4.436, -7.871], [-4.616, 4.436, -7.871], [-7.694, 4.434, -7.868], [-0.004, 1.782, -7.864], [-6.151, 1.782, -7.869], [-3.077, 1.776, -7.862], [-0.002, 0.003, -7.251], [-6.155, 0.003, -7.253], [-7.692, 2.659, -7.25], [-3.078, -0.0, -7.25], [-1.541, 2.662, -7.248], [-4.616, 2.661, -7.249], [-6.155, 5.329, -5.345], [-7.693, 2.664, -5.341], [-3.078, 5.327, -5.344], [-4.616, 2.665, -5.341], [-0.002, -0.001, -5.344], [-1.54, 2.665, -5.34], [-7.693, 4.44, -4.729], [-0.001, 1.776, -4.728], [-4.616, 4.44, -4.728], [-6.154, 1.776, -4.728], [-1.539, 4.441, -4.728], [-3.077, 1.776, -4.728], [-7.692, 4.441, -2.831], [0.0, 1.776, -2.831], [-4.615, 4.441, -2.831], [-6.153, 1.776, -2.831], [-1.538, 4.441, -2.831], [-3.077, 1.776, -2.831], [0.0, 3.553, -2.204], [-1.538, 0.888, -2.204], [-6.153, 3.553, -2.204], [-7.692, 0.888, -2.204], [-3.077, 3.553, -2.204], [-4.615, 0.888, -2.204], [0.0, 3.553, -0.317], [-1.538, 0.888, -0.317], [-6.153, 3.553, -0.317], [-7.692, 0.888, -0.317], [-3.077, 3.553, -0.317], [-4.615, 0.888, -0.317], [-6.153, 5.329, 0.314], [-7.692, 2.664, 0.314], [-3.077, 5.329, 0.314], [-4.615, 2.664, 0.314], [0.0, 0.0, 0.314], [-1.538, 2.664, 0.314], [-6.153, 5.329, 2.206], [-7.692, 2.664, 2.206], [-3.077, 5.329, 2.206], [-4.615, 2.664, 2.206], [0.0, 0.0, 2.206], [-1.538, 2.664, 2.206], [0.0, 3.553, 2.831], [-1.538, 0.888, 2.831], [-6.153, 3.553, 2.831], [-7.692, 0.888, 2.831], [-3.077, 3.553, 2.831], [-4.615, 0.888, 2.831], [-0.0, 3.553, 4.723], [-1.538, 0.888, 4.724], [-6.153, 3.554, 4.72], [-7.692, 0.89, 4.722], [-3.075, 3.552, 4.723], [-4.614, 0.889, 4.722], [-7.691, 4.442, 5.344], [-0.001, 1.777, 5.348], [-4.614, 4.441, 5.344], [-6.153, 1.778, 5.342], [-1.538, 4.44, 5.349], [-3.076, 1.776, 5.35], [-6.153, 1.779, 7.23], [-7.692, 4.444, 7.234], [-4.613, 4.444, 7.234], [-1.539, 4.439, 7.243], [-9.233, 1.779, 7.244], [-3.076, 1.778, 7.247], [-7.689, 2.667, 7.858], [-4.619, 2.67, 7.86], [-6.151, 5.332, 7.858], [-9.231, 5.327, 7.867], [-3.076, 5.327, 7.872], [-1.54, 2.669, 7.878], [-7.691, 2.667, 9.755], [-4.625, 2.673, 9.758], [-6.148, 5.333, 9.754], [-9.23, 5.325, 9.763], [-3.077, 5.326, 9.773], [-1.542, 2.672, 9.797], [-6.158, 1.775, 10.392], [-3.09, 1.78, 10.386], [-9.224, 1.772, 10.382], [-7.682, 4.444, 10.402], [-4.619, 4.443, 10.418], [-1.535, 4.456, 10.452], [-7.616, 4.433, 12.873], [-6.189, 1.804, 12.927], [-4.643, 4.41, 12.961], [-3.363, 1.712, 12.979], [-9.024, 1.787, 13.005], [-1.503, 4.695, 12.969], [-1.813, 2.943, 15.108], [-6.274, 3.484, 15.348], [-8.757, 4.996, 15.34], [-2.016, 0.26, 16.366], [-6.364, 0.72, 16.647], [-8.712, 2.384, 16.722], [-4.06, 2.426, 16.799], [-6.447, 3.498, 18.239], [-1.782, 3.412, 18.249], [-4.113, 5.136, 18.263], [-8.8, 5.215, 18.213], [-6.439, 0.712, 19.736], [-1.822, 0.669, 19.852], [-4.114, 2.459, 19.746], [-8.734, 2.495, 19.736], [-4.136, 5.056, 21.348], [-8.747, 5.185, 21.363], [-6.484, 3.466, 21.17], [-1.76, 3.398, 21.326]]}, "structure_relaxed_in_r2scan": {"lattice_angstrom": [[0.0, 5.329, 0.0], [-9.23, 0.0, 0.0], [-2.439, -2.108, 39.235]], "species": ["Ag", "Ag", "Ag", "Sb", "Sb", "Ag", "Ag", "Ag", "Sb", "Sb", "Ag", "Ag", "Sb", "C", "C", "C", "C", "C", "C", "Si", "Si", "Si", "Si", "Si", "Si", "C", "C", "C", "C", "C", "C", "Si", "Si", "Si", "Si", "Si", "Si", "C", "C", "C", "C", "C", "C", "Si", "Si", "Si", "Si", "Si", "Si", "C", "C", "C", "C", "C", "C", "Si", "Si", "Si", "Si", "Si", "Si", "C", "C", "C", "C", "C", "C", "Si", "Si", "Si", "Si", "Si", "Si", "C", "C", "C", "C", "C", "C", "Si", "Si", "Si", "Si", "Si", "Si", "C", "C", "C", "C", "C", "C", "Si", "Si", "Si", "Si", "Si", "Si", "C", "C", "C", "C", "C", "C", "Si", "Si", "Si", "Si", "Si", "Si", "C", "C", "C", "C", "C", "C", "Si", "Si", "Si", "Si", "Si", "Si", "Ag", "Ag", "Ag", "Sb", "Sb", "Ag", "Ag", "Sb", "Ag", "Sb", "Ag", "Ag", "Ag", "Ag", "Ag", "Ag", "Ag", "Ag", "Ag", "Sb", "Sb", "Ag", "Ag", "Ag", "Ag"], "cartesian_positions_angstrom": [[-1.606, 4.528, -16.536], [-6.29, 4.617, -16.265], [-3.977, 2.956, -16.441], [-8.596, 2.724, -16.205], [-3.731, 0.407, -15.227], [-8.786, 5.498, -14.888], [-6.228, 1.844, -14.861], [-1.489, 0.79, -12.594], [-0.026, 3.483, -12.536], [-6.19, 3.755, -12.526], [-4.568, 0.853, -12.559], [-7.65, 0.968, -12.529], [-3.077, 3.39, -12.502], [-0.006, 3.562, -10.36], [-1.543, 0.896, -10.335], [-6.158, 3.565, -10.361], [-3.079, 3.547, -10.35], [-4.614, 0.9, -10.339], [-7.694, 0.904, -10.323], [-0.003, 1.764, -9.777], [-6.157, 1.768, -9.788], [-1.542, 4.468, -9.768], [-3.078, 1.757, -9.764], [-7.699, 4.476, -9.764], [-4.616, 4.468, -9.766], [-1.541, 4.436, -7.871], [-4.616, 4.438, -7.872], [-7.695, 4.438, -7.871], [-0.004, 1.781, -7.867], [-6.152, 1.783, -7.874], [-3.078, 1.776, -7.862], [-0.004, 0.003, -7.244], [-6.155, 0.005, -7.248], [-7.692, 2.663, -7.244], [-3.078, 0.001, -7.241], [-1.54, 2.662, -7.239], [-4.617, 2.662, -7.241], [-6.154, 5.329, -5.348], [-7.692, 2.664, -5.344], [-3.078, 5.327, -5.345], [-4.616, 2.665, -5.343], [-0.002, -0.0, -5.346], [-1.539, 2.664, -5.342], [-7.692, 4.44, -4.724], [-0.0, 1.776, -4.722], [-4.616, 4.44, -4.722], [-6.154, 1.776, -4.723], [-1.539, 4.439, -4.721], [-3.078, 1.776, -4.722], [-7.692, 4.441, -2.831], [0.0, 1.776, -2.831], [-4.615, 4.441, -2.831], [-6.153, 1.776, -2.831], [-1.538, 4.441, -2.831], [-3.077, 1.776, -2.831], [0.0, 3.553, -2.204], [-1.538, 0.888, -2.204], [-6.153, 3.553, -2.204], [-7.692, 0.888, -2.204], [-3.077, 3.553, -2.204], [-4.615, 0.888, -2.204], [0.0, 3.553, -0.317], [-1.538, 0.888, -0.317], [-6.153, 3.553, -0.317], [-7.692, 0.888, -0.317], [-3.077, 3.553, -0.317], [-4.615, 0.888, -0.317], [-6.153, 5.329, 0.314], [-7.692, 2.664, 0.314], [-3.077, 5.329, 0.314], [-4.615, 2.664, 0.314], [0.0, 0.0, 0.314], [-1.538, 2.664, 0.314], [-6.153, 5.329, 2.206], [-7.692, 2.664, 2.206], [-3.077, 5.329, 2.206], [-4.615, 2.664, 2.206], [0.0, 0.0, 2.206], [-1.538, 2.664, 2.206], [0.0, 3.553, 2.831], [-1.538, 0.888, 2.831], [-6.153, 3.553, 2.831], [-7.692, 0.888, 2.831], [-3.077, 3.553, 2.831], [-4.615, 0.888, 2.831], [-0.0, 3.554, 4.726], [-1.539, 0.888, 4.728], [-6.153, 3.555, 4.723], [-7.693, 0.89, 4.724], [-3.076, 3.553, 4.726], [-4.613, 0.89, 4.725], [-7.691, 4.443, 5.344], [-0.002, 1.778, 5.348], [-4.614, 4.443, 5.344], [-6.154, 1.779, 5.34], [-1.539, 4.44, 5.349], [-3.076, 1.778, 5.35], [-6.153, 1.782, 7.232], [-7.69, 4.446, 7.24], [-4.613, 4.446, 7.239], [-1.539, 4.44, 7.248], [-9.232, 1.78, 7.247], [-3.077, 1.778, 7.253], [-7.689, 2.668, 7.86], [-4.62, 2.672, 7.862], [-6.15, 5.338, 7.86], [-9.23, 5.328, 7.868], [-3.075, 5.326, 7.876], [-1.539, 2.669, 7.878], [-7.689, 2.664, 9.765], [-4.623, 2.67, 9.768], [-6.147, 5.332, 9.766], [-9.227, 5.325, 9.771], [-3.076, 5.325, 9.789], [-1.54, 2.669, 9.804], [-6.155, 1.766, 10.392], [-3.09, 1.777, 10.375], [-9.222, 1.77, 10.37], [-7.682, 4.44, 10.4], [-4.622, 4.439, 10.411], [-1.532, 4.453, 10.449], [-7.631, 4.421, 12.861], [-6.193, 1.83, 12.916], [-4.633, 4.385, 12.944], [-3.383, 1.689, 12.958], [-9.017, 1.742, 12.988], [-1.509, 4.649, 12.954], [-1.811, 2.909, 15.087], [-6.276, 3.452, 15.323], [-8.733, 4.968, 15.345], [-1.996, 0.204, 16.327], [-6.376, 0.74, 16.688], [-8.744, 2.367, 16.725], [-4.043, 2.443, 16.814], [-6.449, 3.489, 18.206], [-1.788, 3.445, 18.305], [-4.129, 5.126, 18.242], [-8.779, 5.184, 18.206], [-6.448, 0.695, 19.699], [-1.814, 0.67, 19.829], [-4.1, 2.423, 19.77], [-8.75, 2.473, 19.75], [-4.153, 5.086, 21.332], [-8.725, 5.204, 21.37], [-6.485, 3.464, 21.146], [-1.754, 3.465, 21.325]]}}], "run_times": ["structure search with the learned potential PET-MAD, 2 runs (100 to 146 atoms): 337 to 522 s each on 16 vCPUs (AMD EPYC).", "r²SCAN relaxation in our DFT code, 2 runs (100 to 146 atoms): 89 to 157 s each on 16 vCPUs (Intel Xeon).", "r²SCAN single point in our DFT code (100 atoms): 300 s on 16 vCPUs (Intel Xeon).", "r²SCAN single point in our DFT code (146 atoms): 272 s on 16 vCPUs (Intel Xeon)."]}